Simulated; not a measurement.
{"formula": "TaBe2", "space_group": "Fd-3m", "property": "optical response and colour of a metal", "method": {"name": "r²SCAN", "program": "dft", "known_error": "In our tests on 21 metals, its reflectance near 633 nm missed the measured one by 4 percentage points in the median, but by 19 to 28 in copper, TiN and AuAl₂, and in an earlier test by 38 in VN."}, "notes": ["The spectrum is that of independent particles, without local fields or spin–orbit coupling. The free electrons' damping isn't calculated, but taken as 0.1 eV. The transitions between bands are smeared by 0.1 eV, and their lifetimes, which would smooth peaks and dips, are left out.", "A reflectance is a flat surface's at normal incidence, and the colour is that of its mirror reflection in daylight. They and ε are means over polarisations. The film is free-standing and has that mean ε, and the sunlight is AM1.5G. The sphere is far smaller than the wavelength, and a value for a range is a mean over photon energy. The dip is the lowest clear local minimum from 390 to 750 nm, and its place is only rough.", "The lowest plasmon is taken as the first energy at which ε₁ rises through zero with an ε₂ under 2, or under 5 if that zero is sharp. The strongest peak of energy loss can lie far higher. Over 8 eV ε₁ often grazes zero, so the plasmon can be many eV wide, and another zero could have counted. Its energy hasn't been tested against measurement.", "The remaining notes are on the crystal's structure and ground state.", "A real form can lie above another if it is made at high pressure or temperature. DFT can also misrank two forms, as r²SCAN puts rutile above anatase, and hcp Co above bcc."], "structure": {"origin_choice": 2, "cell": {"a": 6.509}, "sites": [["Ta", "8a", 0.125, 0.125, 0.125], ["Be", "16d", 0.5, 0.5, 0.5]], "relaxed_in": "r²SCAN", "starting_structure": "a calculated one from the Materials Project"}, "values": {"unscreened_plasma_energy_of_free_electrons_eV": 3.49, "lowest_plasmon_eV": 18.77, "interband_onset_eV": null, "reflectance_percent": {"450 nm": 47, "550 nm": 45, "633 nm": 60, "650 nm": 62}, "permittivity_at_633_nm": {"ε1": -7.1, "ε2": 16}, "dip_in_reflectance": {"wavelength_nm": 540, "reflectance_percent": 44}, "interband_ε2": {"0.5 eV": 50, "0.75 eV": 52, "1 eV": 117, "1.25 eV": 26, "1.5 eV": 34, "2 eV": 15, "3 eV": 16, "5 eV": 7.5}, "plasmonic_quality_−ε1/ε2_at_633_nm": 0.45, "colour_CIELAB": {"L*": 76, "a*": 9, "b*": 2, "C*": 9}, "sunlight_absorbed_by_an_opaque_piece_percent": 38, "daylight_through_a_10_nm_film_percent": 32, "absorption_of_a_small_sphere_in_water_um2_per_um3": {"400 to 700 nm": 16, "700 to 1350 nm": 3.8}, "mean_interband_ε2_from_800_to_2500_nm": 56}, "ground_state": {"method": "r²SCAN", "program": "dft", "energy_above_hull_meV_per_atom": 31, "magnetic_order": "none"}, "notes_on_the_results": {"notes": ["The DFT code found the electrons' ground state again for the spectrum, with its own PAW datasets, at the structure that an earlier build had relaxed. The spectrum's ε₁ includes, at each photon energy, the part from the empty bands above those that are summed, and from the atoms' cores where their datasets allow that.", "The mean ε₁ first rises through zero at 0.46 eV, but with an ε₂ of 63 that is too damped to count as a plasmon. The lowest zero that is sharp, or has little loss, is the plasmon at 18.77 eV.", "Up to 8 eV, the mean ε₂ of the transitions between bands has local peaks of 119 at 1.0 eV and 17 at 2.9 eV. It is already over 1 at 0.3 eV, the lowest energy that is looked at, so no onset is given. A clear window, in which it stays under 1 just above the plasmon, is looked for only where the plasmon lies under 5 eV.", "Between 0.5 and 5 eV, a small sphere of it in water absorbs with its most prominent peak at 2.17 eV, where its cross-section for each volume is 19 μm² per μm³ and ε is −2.1 + 12i. By 5 eV that cross-section has risen further, to 63. The sphere's plasmon needs ε₁ near −3.5 and a small ε₂.", "The remaining notes are on the crystal's structure and ground state.", "Another structure of this formula, one from OQMD in space group P6/mmm, lies 11 meV per atom below the crystal."]}, "run_times": {"this_property": ["r²SCAN single point with independent-particle optics (6 atoms, 1,024 k-points, 35 empty bands, k·p interpolation between the k-points): 11 s on 16 vCPUs (Intel Xeon)."]}}